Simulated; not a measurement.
{"formula": "Ba2BiInSe5", "space_group": "Cmc2_1", "property": "point defect", "of": {"defect": "Bi on In's site"}, "method": {"name": "r²SCAN+rVV10 supercell at one k-point, searched from several starting structures in PBEsol, corrected for its size, and set against HSE06's band edges", "program": "VASP 6.6.1, with our DFT code for the band edges and the permittivity, and pydefect 0.10.1 for the correction", "known_error": "This sort of defect wasn't checked systematically, but donors' levels deeper than 0.1 eV were 0.4 eV from measured ones on average, and anion vacancies' 0.6 eV; formation energies were 0.5 eV off for Schottky and Frenkel pairs, nearly all in halides, and a like calculation of neutral oxygen vacancies was 0.8 eV off."}, "notes": ["Charges from +2 to 0 were calculated, in a supercell of 54 atoms whose images lie 11.5 Å apart. There, at one mean-value k-point, away from Γ, VASP relaxed eleven defect structures with PBEsol, and then, with r²SCAN+rVV10, the best at each charge that the defect held. A relaxation stops, often at its first step in the second functional, once it is predicted to gain under 4 meV more in the first or 8 meV in the second, and that gain is counted. One that runs out of steps may have up to 50 meV left. The size correction (after Kumagai and Oba) uses a static permittivity of 16 to 37 by axis."], "caution": "Some of these results are doubtful; see the notes after them.", "values": {"host_band_gap_eV": 1.78, "stable_charges": [0], "further_charges_may_be_stable": true, "transition_levels": [], "formation_energy_with_fermi_level_at_valence_band_top_eV": {"+2": 0.24, "0": 0.17}, "formation_energy_with_fermi_level_in_mid_gap_eV": 0.17, "growth_for_these_energies": {"favours_the_defect": "most", "chemical_potentials_from_elements_at_0_K_eV": {"Bi": 0.0, "In": -1.02}, "in_equilibrium_with": ["solid BaSe from the Materials Project", "solid BaBi₂Se₄ (structure by analogy)"]}, "opposite_growth": {"chemical_potentials_from_elements_at_0_K_eV": {"Bi": 0.0, "In": -0.58}, "in_equilibrium_with": ["solid Ba₂In₂Se₅ from the Materials Project"], "adds_to_formation_energy_eV": 0.43}}, "structure": {"cell": {"a": 4.325, "b": 19.093, "c": 13.23}, "sites": [["Ba", "4a", 0, 0.1134, 0], ["Ba", "4a", 0, 0.129, 0.3735], ["Bi", "4a", 0, 0.2163, 0.6632], ["In", "4a", 0, 0.442, 0.2438], ["Se", "4a", 0, 0.045, 0.6322], ["Se", "4a", 0, 0.2847, 0.0177], ["Se", "4a", 0, 0.3125, 0.32], ["Se", "4a", 0, 0.3585, 0.6843], ["Se", "4a", 0, 0.4957, 0.914]], "relaxed_in": "r²SCAN+rVV10", "starting_structure": "a measured one from the Crystallography Open Database"}, "ground_state": {"method": "r²SCAN+rVV10", "program": "our DFT code", "energy_above_hull_meV_per_atom": 0, "magnetic_order": "none"}, "notes_on_the_results": {"notes": ["Aligned by the mean electrostatic potential, HSE06's valence-band top lies 0.20 eV below r²SCAN+rVV10's, and its conduction-band bottom 0.18 eV above r²SCAN+rVV10's, whose gap is 1.40 eV with the supercell's settings. These values leave out spin–orbit coupling, which narrows the ground state's gap by 0.10 eV. Unless it is said below, a deep level stays put while those edges move, so its depth changes by that edge's shift.", "The defect is neutral at every Fermi level, with no level in the gap. It isn't clear whether one of its orbitals shifts with a band edge from r²SCAN to HSE06, which leaves its donor level (between 1.48 and 1.78 eV below the conduction-band bottom) unsettled.", "At a charge of 0, it has 4 Se at 2.72 to 2.86 Å, where In had 4 Se at 2.55 to 2.67 Å, and lies 0.3 Å off the site.", "No run was made at a negative charge, since the search stops where PBEsol shows no level of the defect's own for more electrons, so such a state isn't ruled out. Not every starting structure settled in the search for a distortion that traps an electron at a charge of +2, so a lower state at a charge of +1 may have been missed.", "These further numbers aren't settled. A state at a charge of +1 isn't counted, since a carrier is too loosely held for this method to be trusted on its energy. If it is counted, then by r²SCAN+rVV10's own states, at +2, +1 and 0, (+1/0) lies 0.10 eV above the valence-band top. A carrier in a wide orbital is counted from its band edge there, and moves with it from r²SCAN to HSE06. The energy of so spread a hole depends on the cell. At its one k-point, the perfect crystal's highest filled level lies 0.18 eV below the valence-band top.", "At a charge of +2, where it isn't stable, the last carriers may be the band's own, which only so small a cell holds near the defect. Only the nearest neighbours are listed, so longer bonds may be left out.", "The remaining notes are on the crystal's structure and ground state.", "Spin–orbit coupling narrows the gap in r²SCAN+rVV10 little, if at all. In our tests on such compounds of Pb, Bi or Po, that gap was typically 20 to 30% narrower than HSE06's, which may itself be too wide."]}, "run_times": {"this_property": ["Our DFT code, r²SCAN single point, 2 runs (18 atoms): 53 s (20 k-points) and 2.5 min (80 k-points) on 4 vCPUs (Intel Xeon).", "Our DFT code, r²SCAN single point with band energies (18 atoms, 20 k-points, bands at 48 k-points): 37 s on 16 vCPUs (AMD EPYC).", "Our DFT code, r²SCAN single point with band energies, 3 runs (18 atoms): from 70 s (20 k-points, bands at 6 k-points) to 82 s (60 k-points, bands at 4 k-points) on 4 vCPUs (Intel Xeon), summing to 3.9 min.", "Our DFT code, HSE06 single point with band energies (18 atoms, 24 k-points, bands at 1 k-point): 3.5 min on 32 vCPUs (AMD EPYC).", "Our DFT code, r²SCAN DFPT Γ-point phonons, permittivity and Born charges with their ground state (18 atoms, 40 k-points, further k-points of its own for the field's response): 18 min on 4 vCPUs (Intel Xeon 6975P-C).", "pydefect, finite-size charge corrections, 8 runs: 2 to 3 s each on 4 vCPUs, summing to 19 s.", "Its runs, timed or not, include those on the perfect crystal, and any on an element, but not those behind its hull of competing phases."]}}